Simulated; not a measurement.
{"formula": "CdSnO3", "space_group": "R-3", "property": "lattice thermal conductivity", "of": {"temperature_K": 600}, "method": {"name": "the phonons' Boltzmann equation with three-phonon, four-phonon and isotope scattering, and wave-like tunnelling between branches, on forces from r²SCAN", "program": "The DFT code, phono3py 4.13 and FourPhonon 1.3, with our own scripts for the force constants", "known_error": "In our test of r²SCAN near 300 K on 44 crystals that are bonded in three dimensions, it lay typically 13% above single crystals' measured values and 50% above polycrystals', and one in ten was off by a factor of 2."}, "notes": ["The crystal is taken as perfectly ordered, and any mixing of its elements on one kind of site, as in a solid solution, would usually lower the conductivity, and greatly if their masses differ widely.", "The conductivity is a mean over directions, for the perfect lattice as it is at 0 K, whether or not that survives to this temperature.", "The force constants were fitted to the forces in 142 randomly displaced supercells, with Born charges found by perturbation theory with r²SCAN.", "The strongest bonds set the cubic forces' share, which says little of a loosely held atom.", "The carriers' medians are weighted by the heat that each mode carries, and that of the free path needn't be the product of the other two. These medians follow whichever modes still carry the heat, so more scattering can raise them.", "Branches are counted from the lowest at each wavevector.", "The phonons' mesh has 1,089 wavevectors, and a listed mode's share of the heat is that of all its equivalent wavevectors together. The modes nearest Γ also stand for the longer waves that the mesh misses, so their shares, and those of the lowest frequencies, depend on the mesh. The four-phonon rates are sampled at random, so the lifetime and share of a mode that is scattered mostly that way can be far off.", "Tunnelling between branches is in the conductivity, and is left out of the shares of the heat and of the medians.", "Wavevectors q are in the reciprocal axes of the conventional cell.", "The values leave out spin–orbit coupling.", "The remaining notes are on the crystal's structure and ground state.", "The gap of an oxide of Zn, Cd, In or tetravalent Sn in r²SCAN is often half the real one."], "values": {"conductivity_W_per_m_K": 3.9, "conductivity_by_axis_W_per_m_K": {"a": 4.4, "b": 4.4, "c": 3.0}, "isotopically_pure_conductivity_W_per_m_K": 4.0, "conductivity_in_100_nm_grains_W_per_m_K": 2.8, "conductivity_by_axis_within_one_100_nm_grain_W_per_m_K": {"a": 3.1, "b": 3.1, "c": 2.2}, "frequency_below_which_heat_is_carried_in_100_nm_grains_cm-1": {"50%": 67, "90%": 189}, "percent_of_heat_by_the_lowest_three_branches_in_100_nm_grains": 72, "lattice_thermal_diffusivity_mm2_per_s": 1.3, "isochoric_heat_capacity_MJ_per_m3_K": 2.99, "heat_carriers": {"median_free_path_nm": 32, "median_speed_km_per_s": 2.8, "median_lifetime_ps": 9.3, "percent_of_heat_capacity_that_carries_half_the_heat": 0.57}, "frequency_below_which_heat_is_carried_cm-1": {"50%": 52, "90%": 146}, "percent_of_heat_by_frequency_cm-1": {"0 to 50": 45, "50 to 100": 37, "100 to 150": 9, "150 to 200": 4, "200 to 250": 1, "250 to 300": 0, "over 300": 5}, "percent_of_heat_by_branch": {"1": 18, "2": 33, "3": 30, "4": 3, "5": 3, "6": 2, "7 to 30": 12}, "modes_that_carry_the_most_heat": [{"branch": 3, "at": "q = (1/11, 0, 0)", "equivalent_wavevectors": 6, "frequency_cm-1": 39, "speed_km_per_s": 6.1, "lifetime_ps": 37, "percent_of_heat": 10.9}, {"branch": 2, "at": "q = (1/11, 0, 0)", "equivalent_wavevectors": 6, "frequency_cm-1": 19, "speed_km_per_s": 3.0, "lifetime_ps": 65, "percent_of_heat": 4.8}, {"branch": 2, "at": "q = (1/11, 0, 1/3)", "equivalent_wavevectors": 6, "frequency_cm-1": 29, "speed_km_per_s": 2.9, "lifetime_ps": 47, "percent_of_heat": 3.1}, {"branch": 3, "at": "q = (0, 0, 1/3)", "equivalent_wavevectors": 2, "frequency_cm-1": 38, "speed_km_per_s": 5.0, "lifetime_ps": 34, "percent_of_heat": 3.1}, {"branch": 3, "at": "q = (1/11, 0, 1/3)", "equivalent_wavevectors": 6, "frequency_cm-1": 52, "speed_km_per_s": 5.3, "lifetime_ps": 12, "percent_of_heat": 2.6}, {"branch": 2, "at": "q = (0, 1/11, 1/3)", "equivalent_wavevectors": 6, "frequency_cm-1": 29, "speed_km_per_s": 2.9, "lifetime_ps": 38, "percent_of_heat": 2.5}, {"branch": 3, "at": "q = (1/11, 1/11, 0)", "equivalent_wavevectors": 6, "frequency_cm-1": 67, "speed_km_per_s": 5.7, "lifetime_ps": 11, "percent_of_heat": 2.3}, {"branch": 1, "at": "q = (0, 1/11, 1/3)", "equivalent_wavevectors": 6, "frequency_cm-1": 27, "speed_km_per_s": 3.0, "lifetime_ps": 28, "percent_of_heat": 2.1}], "heat_capacity_weighted_anharmonic_linewidth_percent_of_frequency": 3.8, "cubic_forces_at_classical_thermal_displacements_percent_of_harmonic": 21, "four_phonon_percent_of_heat_carrying_phonons_scattering": 16, "tunnelling_percent_of_conductivity": 10}, "structure": {"cell": {"a": 5.476, "c": 15.021}, "sites": [["Cd", "6c", 0, 0, 0.1343], ["Sn", "6c", 0, 0, 0.3458], ["O", "18f", 0.0202, 0.3847, 0.9235]], "relaxed_in": "r²SCAN", "starting_structure": "a calculated one from the Materials Project"}, "ground_state": {"method": "r²SCAN", "program": "dft", "energy_above_hull_meV_per_atom": 1, "magnetic_order": "none"}, "notes_on_the_results": {"notes": ["The conductivity would be 17% higher without four-phonon scattering, and unchanged in the relaxation-time approximation.", "Our own correction for the longest sound waves, which phono3py's mesh samples poorly, gives 13% of the conductivity.", "The grains' walls are taken to scatter every phonon. The conductivity in grains includes 0.38 W/(m K) of tunnelling, which was calculated again with the walls' scattering added to the modes' widths. The values by axis within one grain include tunnelling.", "Tunnelling isn't calculated again for the mean values without four-phonon scattering and with one isotope of each element, but is held at 0.38 W/(m K).", "By the fitted force constants, the lowest optical mode at Γ is 108 cm⁻¹, moving the atoms mostly along c, with 89% of its kinetic energy on Cd and 10% on Sn; and the lowest mode of the waves that double the cell, at q = (0, 0, 3/2), is 62 cm⁻¹, moving the atoms mostly perpendicular to c, with 61% of its kinetic energy on Sn, 21% on Cd and 18% on O. A mode can be low because its atoms are heavy, so these shares needn't show which atom is held most loosely.", "A separate calculation of its harmonic spectrum, by frozen waves, found no imaginary mode at its own wavevectors."]}, "run_times": {"this_property": ["Drawing of randomly displaced supercells: 2 s on 4 vCPUs (AMD EPYC).", "r²SCAN single point, 88 runs: from 13 s (30 atoms, 12 k-points) to 31 s (50 atoms, 2×2×2 k-mesh) on 4 vCPUs (AMD EPYC), summing to 32 min.", "r²SCAN single point, 58 runs: from 7 s (50 atoms, 9 k-points) to 22 s (50 atoms, 3×3×3 k-mesh) on 16 vCPUs (AMD EPYC), summing to 10 min.", "r²SCAN DFPT permittivity and Born charges with their ground state (10 atoms, 5×5×5 k-mesh, further k-points of its own for the field's response): 23 s on 16 vCPUs (AMD EPYC).", "phono3py and FourPhonon, phonon Boltzmann transport with three-phonon scattering and randomly sampled four-phonon processes, after a fit of force constants to given forces (10 atoms, 1,089 three-phonon q-points): 3.5 min on 16 vCPUs (AMD EPYC).", "Together these used 5.9 vCPU-hours."]}}